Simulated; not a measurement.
{"formula": "Ca3Pt2Zn4", "space_group": "C2/m", "property": "electric field gradients and quadrupole couplings", "method": {"name": "r²SCAN", "program": "dft", "known_error": "These runs use's own PAW data, which differ from the ground state's."}, "notes": ["The gradients are for atoms at rest. Vzz is the tensor's principal value of largest size. A coupling is the size of eQVzz/h, for the isotope's tabulated quadrupole moment Q (Stone, IAEA, INDC(NDS)-0833, 2021). A site's number counts its element's sites in the structure's order.", "Spin–orbit coupling is left out, which can move the gradients at and beside Pt. In our tests it moved some heavy elements' by next to nothing, and Bi's in Bi₂Se₃ by over half.", "We haven't compared a gradient at Pt with measurement, so the known error doesn't cover it."], "caution": "Some of these results are doubtful; see the notes after them.", "structure": {"cell": {"a": 10.613, "b": 4.25, "c": 9.064, "beta": 113.64}, "sites": [["Ca", "2a", 0, 0, 0], ["Ca", "4i", 0.3676, 0, 0.3106], ["Pt", "4i", 0.3518, 0, 0.7111], ["Zn", "4i", 0.1317, 0, 0.4348], ["Zn", "4i", 0.2799, 0, 0.944]], "relaxed_in": "r²SCAN", "starting_structure": "a calculated one from the Alexandria database"}, "values": {"sites": {"Ca1": {"Vzz_1e21_V_per_m2": 1.68, "asymmetry": 0.41, "isotope": "43Ca", "quadrupole_coupling_size_MHz": 1.66, "highest_NQR_line_MHz": 0.349}, "Ca2": {"Vzz_1e21_V_per_m2": -1.76, "asymmetry": 0.63, "isotope": "43Ca", "quadrupole_coupling_size_MHz": 1.74, "highest_NQR_line_MHz": 0.357}, "Pt": {"Vzz_1e21_V_per_m2": -16.8, "asymmetry": 0.4, "Vzz_axis": "towards a neighbouring Zn"}, "Zn1": {"Vzz_1e21_V_per_m2": 4.07, "asymmetry": 0.75, "isotope": "67Zn", "quadrupole_coupling_size_MHz": 12.0, "highest_NQR_line_MHz": 3.31}, "Zn2": {"Vzz_1e21_V_per_m2": 9.63, "asymmetry": 0.65, "isotope": "67Zn", "quadrupole_coupling_size_MHz": 28.4, "highest_NQR_line_MHz": 7.97}}}, "ground_state": {"method": "r²SCAN", "program": "dft", "energy_above_hull_meV_per_atom": 73, "magnetic_order": "none"}, "notes_on_the_results": {"notes": ["By Löwdin's projections in the DFT code, Pt's d orbitals hold 9.33 electrons, and dxy + dx²−y² − (dxz + dyz)/2 − dz² is +0.03, with z along the axis of Vzz. These counts move charge from anions to cations, so they compare only between sites with like neighbours, and to about 0.03 electron. A positive imbalance makes Vzz more positive, but uneven p orbitals, which aren't counted, often outweigh it.", "The gradient at Pt is what is left of large parts that cancel.", "At Ca1, Ca2, Zn1 and Zn2, a coarser mesh of k-points may change the gradient by up to a quarter, or by 0.04 × 10²¹ V/m² where it is small."]}, "run_times": {"this_property": ["r²SCAN single point with electric field gradients (9 atoms, 2,304 k-points): 55 s on 16 vCPUs (Intel Xeon).", "r²SCAN single point with electric field gradients on a coarser k-mesh as a check (9 atoms, 1,080 k-points): 1.9 min on 4 vCPUs (Intel Xeon).", "r²SCAN single point (9 atoms, 480 k-points): 14 s on 16 vCPUs (AMD EPYC).", "Together these used 26 vCPU-minutes."]}}